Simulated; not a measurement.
{"formula": "LaF3", "space_group": "P-3c1", "property": "quasiparticle band gap", "method": {"name": "G₀W₀ from r²SCAN, without phonons or spin–orbit coupling, but for the values that name the coupling", "program": "dft", "known_error": "In our tests on 11 crystals to which it gave over 7 eV, G₀W₀ from r²SCAN missed the measured band gap by 0.45 eV on average and by up to 0.9, and was too wide in all five oxides and too narrow in three of four fluorides."}, "notes": ["r²SCAN puts the empty f levels of La among the d levels and mixes the two, which GW on fixed orbitals can't undo. Where those states form the conduction bottom, the gap can come out too wide. In our tests on eleven such crystals, a start from HSE06 gave from 0.7 eV less to 0.5 more than one from r²SCAN, and 0.2 less in the median, where in other wide gaps it gives 0.2 to 0.5 more.", "For the gap with spin–orbit coupling, each band edge is moved as the coupling moves it in r²SCAN.", "G₀W₀'s conduction bottom may be another state than r²SCAN's. So any part of the coupling's effect that comes from lowering that bottom, and not from raising the valence top, may not apply.", "Excitons absorb light below this gap: in our calculations on halides by 0.1 eV in a network with a narrow gap, as in PbI₂, and by 0.5 to 2.3 eV where the gap is wide or the complexes are separate, as in NaCl, LiF and Cs₂TiBr₆.", "The DFT code gives the quasiparticle levels, and our own scripts extrapolate them in plane waves and k-points and interpolate them onto a denser mesh of k-points."], "caution": "Some of these results are doubtful; see the notes after them.", "values": {"band_gap_eV": 11.82, "gap_type": "indirect, but nearly direct", "valence_top_at": "Γ", "conduction_bottom_at": "M", "least_direct_gap_eV": 11.91, "least_direct_gap_at": "Γ", "numerical_error_eV": 0.23, "quasiparticle_weight_at_valence_top": 0.79, "quasiparticle_weight_at_conduction_bottom": 0.85, "gap_between_the_same_states_in_r²SCAN_eV": 8.84, "gap_between_the_same_states_with_bare_exchange_eV": 21.0, "band_gap_with_spin_orbit_eV": 11.74, "least_direct_gap_with_spin_orbit_eV": 11.81}, "measured": ["The measured band gap is 11.2 eV, at an unstated temperature, taken here to be of the form with space group P-3c1 (quoted by Chornodolskyy et al., Materials, 2022).", "A measured gap includes the effects of vibrations and of spin–orbit coupling, which usually narrow it, and an optical one is lower again by the exciton's binding. Where the gap is indirect, a value that isn't said to be direct or indirect may be the lowest direct gap.", "Measured: band gap 9.7 eV.", "Measured: band gap 10.0 eV (approximate).", "Measured: band gap 10.0 eV (approximate value)."], "structure": {"cell": {"a": 7.184, "c": 7.35}, "sites": [["La", "6f", 0.3419, 0, 0.25], ["F", "2a", 0, 0, 0.25], ["F", "4d", "1/3", "2/3", 0.1828], ["F", "12g", 0.0562, 0.3678, 0.9187]], "relaxed_in": "r²SCAN", "starting_structure": "a measured one from the Crystallography Open Database"}, "ground_state": {"method": "r²SCAN", "program": "dft", "energy_above_hull_meV_per_atom": 0, "band_gap_eV": 7.06, "magnetic_order": "none"}, "notes_on_the_results": {"notes": ["In r²SCAN the conduction-band bottom is at Γ, where G₀W₀'s band is too near its own bottom to tell which is lower.", "G₀W₀ changes the order of the bands at the bottom's k-point: another state there starts 1.76 eV lower in r²SCAN, but G₀W₀ lifts it further.", "On 18 k-points, with the screening and the empty bands cut off at 100 eV, G₀W₀'s gap is an unconverged 11.38 eV. Extrapolating the mesh, from 8 and 18 points, changes that by −0.01 eV. Extrapolating the basis, by runs with harder PAW files and cutoffs of up to 260 eV on a coarser mesh, and by a remainder that is fitted to higher cutoffs in small cells, changes it by +0.45 eV. The numerical error is about ±0.23 eV, mostly from carrying the basis's effect from the coarser mesh to the edge states.", "Leaving out phonons usually makes so wide a gap wider than the real one, but G₀W₀ itself can fall short here, and the two errors then partly cancel: against measured gaps with the phonons' narrowing removed, G₀W₀ from r²SCAN was 0.3 eV too narrow in MgO and 0.9 in LiF."]}, "run_times": {"this_property": ["G₀W₀@r²SCAN quasiparticle energies with their ground state (24 atoms, 2×2×2 k-mesh, 842 bands, 100 eV screening cutoff): 61 s on 4 vCPUs (AMD EPYC).", "G₀W₀@r²SCAN quasiparticle energies with their ground state, 3 runs (24 atoms): from 35 s (2×2×2 k-mesh, 899 bands, 105 eV screening cutoff) to 98 s (2×2×2 k-mesh, 1,677 bands, 165 eV screening cutoff) on 16 vCPUs (AMD EPYC), summing to 3.0 min.", "G₀W₀@r²SCAN quasiparticle energies with their ground state (24 atoms, 2×2×2 k-mesh, 3,223 bands, 260 eV screening cutoff): 4.5 min on 60 vCPUs (Intel Xeon).", "r²SCAN single point with band energies (24 atoms, 36 k-points, bands at 4 k-points): 10 s on 4 vCPUs (AMD EPYC).", "r²SCAN+SOC single point with band energies (24 atoms, 36 k-points, with a search for the band edges over many further k-points): 23 s on 16 vCPUs (AMD EPYC).", "Together these used 5.4 vCPU-hours."]}}